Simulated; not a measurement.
{"formula": "CaBr2·2H2O", "space_group": "C2/m", "property": "spin–orbit splittings at the band edges", "method": {"name": "r²SCAN with spin–orbit coupling", "program": "dft", "known_error": "In our tests on 11 semiconductors with no atom heavier than tellurium, r²SCAN's split-off energies were typically 5% under the measured ones (in Carrier and Wei, arXiv:cond-mat/0403409), while its gaps are usually too narrow, and its spin splittings have had only one test against measurement (Sakano et al., arXiv:1205.3005)."}, "notes": ["The bands, and so the gap, were made self-consistent with spin–orbit coupling, with no atom moved.", "The crystal has an inversion, which with time reversal keeps every level twofold, so no band's spins are split.", "The remaining notes are on the crystal's structure and ground state.", "The gap in r²SCAN+rVV10 is typically 20 to 30% too narrow, by our tests."], "values": {"r²SCAN_gap_without_the_coupling_eV": 5.32, "r²SCAN_gap_with_the_coupling_eV": 5.24, "valence_top_at": "Γ", "conduction_bottom_at": "Γ", "valence_spin_splitting_meV": 0, "valence_spin_splitting_coefficient_α_eV_Å": 0, "conduction_spin_splitting_meV": 0, "conduction_spin_splitting_coefficient_α_eV_Å": 0}, "structure": {"cell": {"a": 7.867, "b": 9.093, "c": 4.161, "beta": 97.57}, "sites": [["Ca", "2a", 0, 0, 0], ["O", "4g", 0, 0.2535, 0], ["H", "8j", 0.0718, 0.3181, 0.1469], ["Br", "4i", 0.2573, 0, 0.5556]], "relaxed_in": "r²SCAN+rVV10", "starting_structure": "a calculated one, made by putting other elements into a structure from the Materials Project or the Crystallography Open Database and relaxing it with the learned potential PET-OMat"}, "ground_state": {"method": "r²SCAN+rVV10", "program": "dft", "energy_above_hull_meV_per_atom": 11, "magnetic_order": "none"}, "notes_on_the_results": {"notes": ["Without the coupling, neither edge is a threefold level that lies clear of the other bands, so no split-off energy is given."]}, "run_times": {"this_property": ["r²SCAN single point, 2 runs (9 atoms): 4 s (75 k-points) and 6 s (256 k-points) on 4 vCPUs (AMD EPYC).", "r²SCAN single point with band energies, 2 runs (9 atoms, 75 k-points): 3 s (bands at 11 k-points) and 11 s (bands at 129 k-points) on 4 vCPUs (AMD EPYC).", "r²SCAN+SOC single point with band energies (9 atoms, 75 k-points, with a search for the band edges over many further k-points): 12 s on 16 vCPUs (AMD EPYC).", "Together these used 4.8 vCPU-minutes."]}}